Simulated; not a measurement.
{"formula": "Ni5Pd2Pt5", "space_group": "C2/m", "property": "band gap", "method": {"name": "HSE06, without phonons or spin–orbit coupling", "program": "dft", "known_error": "In our tests HSE06 closed several narrow gaps, of up to 0.3 eV, and an optical one of 0.75 eV. A zero can also be false where the real crystal has a lower symmetry."}, "notes": ["The remaining notes are on the crystal's structure and ground state.", "r²SCAN can give a metal moments that are too large, or that the real one lacks, and can choose the wrong order."], "values": {"band_gap_eV": 0.0}, "structure": {"cell": {"a": 11.541, "b": 3.671, "c": 8.549, "beta": 116.61}, "sites": [["Ni", "2a", 0, 0, 0], ["Ni", "4i", 0.0808, 0, 0.745], ["Ni", "4i", 0.1688, 0, 0.4999], ["Pd", "4i", 0.3393, 0, 0.0049], ["Pt", "2d", 0, 0.5, 0.5], ["Pt", "4i", 0.2557, 0, 0.2594], ["Pt", "4i", 0.4168, 0, 0.7451]], "relaxed_in": "r²SCAN", "starting_structure": "a calculated one from the Alexandria database"}, "ground_state": {"method": "r²SCAN", "program": "dft", "energy_above_hull_meV_per_atom": 41, "band_gap_eV": 0.0, "band_gap_with_spin_orbit_eV": 0.0, "magnetic_order": "ferromagnetic"}, "notes_on_the_results": {"notes": ["Neither spin has a gap at the Fermi level in HSE06."]}, "run_times": {"this_property": ["HSE06 single point with band energies (12 atoms, 108 k-points, bands at 13 k-points, spin-polarised): 45 min on 16 vCPUs (AMD EPYC).", "HSE06 single point (12 atoms, 108 k-points, spin-polarised): 2.2 min on 16 vCPUs (AMD EPYC).", "Together these used 13 vCPU-hours."]}}